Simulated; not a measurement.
{"formula": "La3Sc", "space_group": "C2/m", "property": "Bader charges", "method": {"name": "r²SCAN, with Bader's analysis of the density", "program": "our DFT code", "known_error": "In our tests on over 100 crystals, our DFT code's and VASP's mean charges of an element differed by 0.01 e in the median, and by about 0.3 e at most, in perchlorates, where our DFT code's match a calculation with all the electrons."}, "notes": ["Sites are numbered by element in the order of the structure's list, and are given only where an element's atoms differ by 0.05 e or more.", "A Bader charge is not an oxidation state: in a salt it's usually smaller, and in an alloy it also counts how the atoms share the space.", "Our own script averages the atoms' charges, and gives any maximum of the density on a bond between two like atoms of a non-metal or metalloid to those atoms.", "Electrons between the atoms, as in an electride, count as an atom's unless the density has a maximum there."], "caution": "The crystal's structure or ground state is in some doubt; see the notes after the results.", "values": {"mean_charges_e": {"La": -0.02, "Sc": 0.07}, "charges_of_unlike_sites_e": {"La1": 0.09, "La2": -0.08}, "mean_basin_volumes_Å3": {"La": 35.6, "Sc": 27.9}}, "structure": {"cell": {"a": 12.074, "b": 3.638, "c": 6.223, "beta": 100.08}, "sites": [["La", "2a", 0, 0, 0], ["La", "4i", 0.2446, 0, 0.7344], ["Sc", "2d", 0, 0.5, 0.5]], "relaxed_in": "r²SCAN", "starting_structure": "a calculated one from the Alexandria database"}, "ground_state": {"method": "r²SCAN", "program": "our DFT code", "energy_above_hull_meV_per_atom": 47, "magnetic_order": "antiferromagnetic"}, "notes_on_the_results": {"notes": ["The remaining notes are on the crystal's structure and ground state.", "Only some starts reach its moments, and DFT often gives such a metal moments that the real one lacks, so this one's may not be real."]}, "run_times": {"this_property": ["Our DFT code, r²SCAN single point with Bader charges (8 atoms, 864 k-points, spin-polarised): 2.7 min on 16 vCPUs (Intel Xeon)."]}}